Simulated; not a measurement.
{"formula": "ScNiRhZn", "space_group": "F-43m", "property": "Bader charges", "method": {"name": "r²SCAN, with Bader's analysis of the density", "program": "our DFT code", "known_error": "In our tests on over 100 crystals, our DFT code's and VASP's mean charges of an element differed by 0.01 e in the median, and by about 0.3 e at most, in perchlorates, where our DFT code's match a calculation with all the electrons."}, "notes": ["A Bader charge is not an oxidation state: in a salt it's usually smaller, and in an alloy it also counts how the atoms share the space.", "Our own script averages the atoms' charges, and gives any maximum of the density on a bond between two like atoms of a non-metal or metalloid to those atoms.", "Electrons between the atoms, as in an electride, count as an atom's unless the density has a maximum there."], "structure": {"cell": {"a": 6.089}, "sites": [["Sc", "4a", 0, 0, 0], ["Ni", "4c", 0.25, 0.25, 0.25], ["Rh", "4d", 0.75, 0.75, 0.75], ["Zn", "4b", 0.5, 0.5, 0.5]], "relaxed_in": "r²SCAN", "starting_structure": "a calculated one from the Open Quantum Materials Database"}, "values": {"mean_charges_e": {"Sc": 1.55, "Ni": -0.54, "Rh": -1.11, "Zn": 0.1}, "mean_basin_volumes_Å3": {"Sc": 9.6, "Ni": 14.7, "Rh": 19.4, "Zn": 12.7}}, "ground_state": {"method": "r²SCAN", "program": "our DFT code", "energy_above_hull_meV_per_atom": 51, "magnetic_order": "none"}, "run_times": {"this_property": ["Our DFT code, r²SCAN single point with Bader charges (4 atoms, 16×16×16 k-mesh): 15 s on 4 vCPUs (AMD EPYC)."]}}